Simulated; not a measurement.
{"formula": "C13H10N2O4", "space_group": "Pc", "property": "orbital make-up of the electronic states", "method": {"name": "r²SCAN+rVV10, with Löwdin's projections of the states", "program": "our DFT code", "known_error": "In our tests on 61 crystals, our DFT code and VASP agreed within 0.05 eV on a centre and 1 point on a share nine times in ten, but another choice of orbitals often changes a share by 10 to 60% of itself, and typically moves a centre by 0.1 eV, or by 0.3 for an early metal's d and 0.7 for a metal's p."}, "notes": ["Our DFT code projects the states on free atoms' orbitals, made orthogonal by Löwdin's method, and our own script averages over energy, so counts and shares are approximate.", "A shell's centre is the mean energy of the middle 80% of its filled states, over all its element's atoms, and its marks are the means around their 10% and 90% points. Its count includes its share of the bonds, so a formally empty shell has one too.", "Energies are from the valence-band top, and states are counted down to −12 eV. A shell may have gaps between its marks, so its centre is a mean and needn't be a level. Weight in a distant band can pull a mark far out, and the centre too.", "The shares of the highest filled and the lowest empty state are means over any states that are degenerate with them. Those within 0.3 eV can differ, since a flatter band nearby can outweigh that state.", "The rest of the states lies in shells that aren't named, such as most elements' outer s, or in no orbital, as between the atoms.", "The remaining notes are on the crystal's structure and ground state.", "In a crystal of molecules, the gap in r²SCAN+rVV10 was typically 35 to 45% narrower than by G₀W₀ in our tests."], "caution": "Some of these results are doubtful; see the notes after them.", "structure": {"cell": {"a": 9.553, "b": 4.806, "c": 11.787, "beta": 93.92}, "sites": [["C", "2a", 0, 0.0274, 0], ["C", "2a", 0.0025, 0.097, 0.6092], ["C", "2a", 0.098, 0.2456, 0.9642], ["C", "2a", 0.2924, 0.4409, 0.5311], ["C", "2a", 0.3029, 0.2812, 0.4328], ["C", "2a", 0.3864, 0.3968, 0.6256], ["C", "2a", 0.4064, 0.078, 0.4311], ["C", "2a", 0.4888, 0.1935, 0.6226], ["C", "2a", 0.4987, 0.0322, 0.5254], ["C", "2a", 0.8075, 0.2759, 0.4406], ["C", "2a", 0.8102, 0.401, 0.5474], ["C", "2a", 0.8994, 0.0647, 0.4175], ["C", "2a", 0.9073, 0.3104, 0.6307], ["H", "2a", 0.0923, 0.1306, 0.7619], ["H", "2a", 0.1883, 0.2667, 0.1218], ["H", "2a", 0.2301, 0.3142, 0.3601], ["H", "2a", 0.3801, 0.5238, 0.7014], ["H", "2a", 0.4135, -0.0482, 0.3554], ["H", "2a", 0.5613, 0.1627, 0.6961], ["H", "2a", 0.5772, 0.1294, 0.0232], ["H", "2a", 0.7368, 0.4363, 0.065], ["H", "2a", 0.8926, -0.0281, 0.3339], ["H", "2a", 0.9134, 0.4071, 0.7139], ["O", "2a", 0.0929, 0.3247, 0.8629], ["O", "2a", 0.096, -0.0118, 0.1907], ["O", "2a", 0.6356, 0.4251, 0.8699], ["O", "2a", 0.7024, 0.2476, 0.2592], ["N", "2a", 0.1893, 0.3549, 0.0436], ["N", "2a", 0.7083, 0.3716, 0.3508]], "relaxed_in": "r²SCAN+rVV10", "starting_structure": "a measured one from the Crystallography Open Database"}, "values": {"filled_shells": {"C 2p": {"electrons_per_atom": 2.7, "centre_eV": -5.09, "lower_mark_eV": -9.8, "upper_mark_eV": -1.1}, "H 1s": {"electrons_per_atom": 0.6, "centre_eV": -6.3, "lower_mark_eV": -10.3, "upper_mark_eV": -3.2}, "O 2p": {"electrons_per_atom": 4.5, "centre_eV": -4.22, "lower_mark_eV": -8.9, "upper_mark_eV": -1.5}, "N 2p": {"electrons_per_atom": 2.7, "centre_eV": -7.08, "lower_mark_eV": -10.3, "upper_mark_eV": -2.0}}, "shares_within_0.3_eV_of_the_valence_band_top_percent": {"C 2p": 77, "N 2p": 14, "O 2p": 7, "the rest": 1}, "shares_within_0.3_eV_of_the_conduction_band_bottom_percent": {"O 2p": 44, "C 2p": 27, "N 2p": 26, "the rest": 3}, "shares_of_the_highest_filled_state_percent": {"C 2p": 77, "N 2p": 14, "O 2p": 7, "the rest": 1}, "shares_of_the_lowest_empty_state_percent": {"O 2p": 45, "N 2p": 27, "C 2p": 25, "the rest": 3}}, "ground_state": {"method": "r²SCAN+rVV10", "program": "our DFT code", "energy_above_hull_meV_per_atom": 314, "magnetic_order": "none"}, "notes_on_the_results": {"notes": ["What a shell has below the lowest energy that is counted, as in the 2s bands of N, O and F, is left out, so its count can be short. That limit may run through a band here, so the marks and centres of H 1s and N 2p may depend on it.", "The remaining notes are on the crystal's structure and ground state.", "Its volume ends 7% smaller than in the measured structure from which it began. The calculation leaves out thermal and zero-point expansion."]}, "run_times": {"this_property": ["Our DFT code, r²SCAN+rVV10 single point with density of states (58 atoms, 45 k-points, 360-point k-mesh for the density of states): 7.2 min on 16 vCPUs (Intel Xeon)."]}}